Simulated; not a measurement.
{"formula": "Li2NbF6", "space_group": "P-31m", "property": "a calculation that gave no result", "of": {"calculation": "magnetocrystalline anisotropy", "settings": {"functional": "r2SCAN", "self-consistent": false}}, "method": {"name": "magnetocrystalline anisotropy, for the crystal as relaxed in r²SCAN", "program": "dft"}, "notes": ["The remaining notes are on the crystal's structure and ground state.", "r²SCAN can choose the wrong magnetic order, or give one to a crystal that really has none."], "caution": "The crystal's structure or ground state is in some doubt; see the notes after the results.", "structure": {"cell": {"a": 4.914, "c": 4.628}, "sites": [["Li", "2c", "1/3", "2/3", 0], ["Nb", "1b", 0, 0, 0.5], ["F", "6k", 0.3251, 0, 0.2429]], "relaxed_in": "r²SCAN", "starting_structure": "a measured one from the Crystallography Open Database"}, "ground_state": {"method": "r²SCAN", "program": "dft", "energy_above_hull_meV_per_atom": 2, "magnetic_order": "antiferromagnetic", "kind_of_order_is_decided_in_this_method": false}, "notes_on_the_results": {"notes": ["The anisotropy is not settled, since second variation couldn't be solved, and self-consistent runs alone aren't made for an order of so low a symmetry. The finest k-mesh has 45 points, with a smearing of 0.05 eV.", "The remaining notes are on the crystal's structure and ground state.", "The magnetic order is undecided, since the lowest states are too close to rank with confidence.", "In its magnetic order, a distortion strains the crystal by up to 1.5% and shifts atoms by up to 0.02 Å, which is averaged out in the structure that is given.", "Without a U, the gap in r²SCAN of a compound with moments on an open d shell can be several times too narrow."]}, "run_times": {"this_calculation": ["r²SCAN single point with force-theorem magnetic anisotropy, stopped by an error (36 atoms, 45 k-points, spin-polarised): 50 s on 16 vCPUs (AMD EPYC).", "r²SCAN single point (36 atoms, 45 k-points, spin-polarised): 17 s on 16 vCPUs (AMD EPYC).", "pymatgen, Ewald sums of magnetic dipoles: 1 s on 4 vCPUs (AMD EPYC).", "Together these used 18 vCPU-minutes."]}}